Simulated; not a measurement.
{"formula": "NdMnPO", "space_group": "P4/nmm", "property": "Bader charges", "method": {"name": "r²SCAN, with Bader's analysis of the density", "program": "our DFT code", "known_error": "In our tests on ten compounds of lanthanides with 4f in the core, our DFT code's charge on the lanthanide was 0.03 to 0.08 e higher than VASP's, and no other element's differed by more."}, "notes": ["A Bader charge is not an oxidation state: in a salt it's usually smaller, and in an alloy it also counts how the atoms share the space.", "Our own script averages the atoms' charges, and gives any maximum of the density on a bond between two like atoms of a non-metal or metalloid to those atoms.", "The remaining notes are on the crystal's structure and ground state.", "Nd is calculated as trivalent, with its 4f electrons held in the core, so their moment and levels are left out. Its PAW file is pslibrary's, regenerated with an added f projector that was set by agreement with VASP.", "r²SCAN can choose the wrong magnetic order, or give one to a crystal that really has none."], "caution": "The crystal's structure or ground state is in some doubt; see the notes after the results.", "structure": {"origin_choice": 2, "cell": {"a": 4.005, "c": 8.728}, "sites": [["Nd", "2c", 0.25, 0.25, 0.3634], ["Mn", "2a", 0.75, 0.25, 0], ["P", "2c", 0.25, 0.25, 0.8416], ["O", "2b", 0.75, 0.25, 0.5]], "relaxed_in": "r²SCAN", "starting_structure": "a calculated one from the Materials Project"}, "values": {"mean_charges_e": {"Nd": 2.09, "Mn": 0.8, "P": -1.51, "O": -1.38}, "mean_basin_volumes_Å3": {"Nd": 17.7, "Mn": 12.7, "P": 26.4, "O": 13.1}}, "ground_state": {"method": "r²SCAN", "program": "our DFT code", "energy_above_hull_meV_per_atom": 0, "magnetic_order_without_4f_moments": "antiferromagnetic"}, "notes_on_the_results": {"notes": ["The remaining notes are on the crystal's structure and ground state.", "Without a U, the gap in r²SCAN of a compound with moments on an open d shell can be several times too narrow."]}, "run_times": {"this_property": ["Our DFT code, r²SCAN single point with Bader charges (8 atoms, 294 k-points, spin-polarised): 45 s on 4 vCPUs (AMD EPYC)."]}}